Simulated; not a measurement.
{"formula": "CdSnAsP", "space_group": "I2_12_12_1", "property": "point defect", "of": {"defect": "As on P's site"}, "method": {"name": "r²SCAN+rVV10 supercell at one k-point, searched from several starting structures in PBEsol, corrected for its size, and set against HSE06's band edges", "program": "VASP 6.6.1, with our DFT code for the band edges and the permittivity, and pydefect 0.10.1 for the correction", "known_error": "This sort of defect wasn't checked systematically, but donors' levels deeper than 0.1 eV were 0.4 eV from measured ones on average, and anion vacancies' 0.6 eV; formation energies were 0.5 eV off for Schottky and Frenkel pairs, nearly all in halides, and a like calculation of neutral oxygen vacancies was 0.8 eV off."}, "notes": ["An electron that might trap itself beside it wasn't sought. Only the nearest neighbours are listed, so longer bonds may be left out."], "caution": "Some of these results are doubtful; see the notes after them.", "structure": {"cell": {"a": 5.967, "b": 6.04, "c": 11.78}, "sites": [["Cd", "4c", 0, 0.25, 0.1157], ["Sn", "4c", 0, 0.25, 0.6237], ["As", "4a", 0.2479, 0, 0.25], ["P", "4b", 0.25, 0.5122, 0]], "relaxed_in": "r²SCAN+rVV10", "starting_structure": "a calculated one, made by putting other elements into a structure from the Materials Project or the Crystallography Open Database and relaxing it with the learned potential PET-OMat"}, "values": {"host_band_gap_eV": 0.75, "stable_charges": [0], "transition_levels": [], "formation_energy_with_fermi_level_at_valence_band_top_eV": {"0": -0.02}, "formation_energy_with_fermi_level_in_mid_gap_eV": -0.02, "growth_for_these_energies": {"favours_the_defect": "most", "chemical_potentials_from_elements_at_0_K_eV": {"As": -0.36, "P": -0.33}, "in_equilibrium_with": ["solid CdSnAs₂ from the Materials Project"]}}, "ground_state": {"method": "r²SCAN+rVV10", "program": "our DFT code", "energy_above_hull_meV_per_atom": 4, "magnetic_order": "none"}, "notes_on_the_results": {"notes": ["Charges from +2 to −2 were calculated, in a supercell of 48 atoms whose images lie 11.2 Å apart. There, at one mean-value k-point, away from Γ, VASP relaxed 14 defect structures with PBEsol, and then, with r²SCAN+rVV10, the best at each charge that the defect held. A relaxation stops, often at its first step in the second functional, once it is predicted to gain under 4 meV more in the first or 8 meV in the second, and that gain is counted. One that runs out of steps may have up to 50 meV left. The size correction (after Kumagai and Oba) uses a static permittivity of 13.5 to 14.3 by axis, from our DFT code's perturbation theory with r²SCAN. That functional gives this crystal a direct gap of only 0.42 eV, so the permittivity is a rough one, from a coarse k-mesh that avoids the points of high symmetry.", "Aligned by the mean electrostatic potential, HSE06's valence-band top lies 0.19 eV below r²SCAN+rVV10's, and its conduction-band bottom 0.17 eV above r²SCAN+rVV10's, whose gap is 0.39 eV with the supercell's settings. These values leave out spin–orbit coupling, which narrows the ground state's gap by 0.04 eV. Unless it is said below, a deep level stays put while those edges move, so its depth changes by that edge's shift.", "The defect is neutral at every Fermi level, with no level in the gap.", "At a charge of 0, it has 2 Sn at 2.60 Å and 2 Cd at 2.64 Å, where P had 2 Sn at 2.53 Å and 2 Cd at 2.57 Å.", "These energies put the crystal 4 meV per atom above its competing phases of other formulas, which is within the functional's error, so it is taken as level with them, which narrows the chemical potentials' range or fixes them.", "With the Fermi level at the valence-band top, the formation energy is 1.13 eV at a charge of +2. By these runs that charge is never stable, and in a larger cell the defect may not keep it.", "When neutral it costs about nothing, so it mixes freely with the host.", "Another form of this crystal is 2 meV per atom lower, so this one may be unstable to a distortion that this supercell can't hold.", "The remaining notes are on the crystal's structure and ground state.", "In r²SCAN+rVV10, a gap as narrow as this crystal's is often half the real one, or less."]}, "run_times": {"this_property": ["Our DFT code, r²SCAN single point, 2 runs (8 atoms): 11 s (48 k-points) and 15 s (200 k-points) on 4 vCPUs (AMD EPYC).", "Our DFT code, r²SCAN single point with band energies (8 atoms, 135 k-points, bands at 115 k-points): 12 s on 16 vCPUs (AMD EPYC).", "Our DFT code, r²SCAN single point with band energies, 2 runs (8 atoms, bands at 4 k-points): 9 s (5×5×5 k-mesh) and 16 s (135 k-points) on 4 vCPUs (AMD EPYC).", "Our DFT code, HSE06 single point (8 atoms, 75 k-points): 52 s on 16 vCPUs (AMD EPYC).", "Our DFT code, r²SCAN DFPT permittivity and Born charges with their ground state (8 atoms, 48 k-points): 4.8 min on 4 vCPUs (AMD EPYC).", "Our DFT code, r²SCAN DFPT Γ-point phonons with their ground state (8 atoms, 48 k-points): 12 min on 16 vCPUs (AMD EPYC).", "pydefect, finite-size charge corrections, 13 runs: 2 s each on 4 vCPUs (AMD EPYC), summing to 26 s.", "Its runs, timed or not, include those on the perfect crystal, and any on an element, but not those behind its hull of competing phases."]}}